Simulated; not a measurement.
{"formula": "CaMgS2", "space_group": "R-3m", "property": "spin–orbit splittings at the band edges", "method": {"name": "r²SCAN with spin–orbit coupling", "program": "dft", "known_error": "In our tests on 11 semiconductors with no atom heavier than tellurium, r²SCAN's split-off energies were typically 5% under the measured ones (in Carrier and Wei, arXiv:cond-mat/0403409), while its gaps are usually too narrow, and its spin splittings have had only one test against measurement (Sakano et al., arXiv:1205.3005)."}, "notes": ["The bands, and so the gap, were made self-consistent with spin–orbit coupling, with no atom moved.", "The crystal has an inversion, which with time reversal keeps every level twofold, so no band's spins are split.", "Coordinates of k are in the reciprocal axes of the conventional cell.", "The remaining notes are on the crystal's structure and ground state.", "The gap in r²SCAN is typically 20 to 30% too narrow, by our tests."], "structure": {"cell": {"a": 3.855, "c": 18.884}, "sites": [["Ca", "3a", 0, 0, 0], ["Mg", "3b", 0, 0, 0.5], ["S", "6c", 0, 0, 0.2431]], "relaxed_in": "r²SCAN", "starting_structure": "a calculated one from the Materials Project"}, "values": {"r²SCAN_gap_without_the_coupling_eV": 3.2, "r²SCAN_gap_with_the_coupling_eV": 3.19, "valence_top_at": "Γ", "conduction_bottom_at": "zone-boundary point k = (0, 0.5, 1)", "valence_split_off_energy_eV": 0.09, "valence_spin_splitting_meV": 0, "valence_spin_splitting_coefficient_α_eV_Å": 0, "conduction_spin_splitting_meV": 0, "conduction_spin_splitting_coefficient_α_eV_Å": 0}, "ground_state": {"method": "r²SCAN", "program": "dft", "energy_above_hull_meV_per_atom": 28, "magnetic_order": "none"}, "notes_on_the_results": {"notes": ["Without the coupling, the valence edge at Γ has three levels within 118 meV. With it, the second pair of levels there lies 100 meV lower than the first, and the third 171 meV lower. That fits one threefold level which the crystal field has split, with a split-off energy of 90 meV, though the levels' orbitals weren't examined.", "Without the coupling, the conduction edge isn't a threefold level that lies clear of the other bands, so it gets no split-off energy."]}, "run_times": {"this_property": ["r²SCAN+SOC single point with band energies (4 atoms, 108 k-points, with a search for the band edges over many further k-points): 7 s on 4 vCPUs (AMD EPYC)."]}}